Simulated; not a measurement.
{"formula": "MgB9N", "space_group": "R-3m", "property": "point defect", "of": {"defect": "interstitial H"}, "method": {"name": "DD-RSH-CAM supercell at one k-point, with the atoms held where r²SCAN left them after a search in PBEsol, and corrected for its size", "program": "VASP 6.6.1, with our DFT code for the band gap and the permittivities, and pydefect 0.10.1 for the correction", "known_error": "Hydrogen's levels were 0.13 eV from measured ones on average in eight semiconductors."}, "notes": ["Charges from +1 to −1 were calculated, in a supercell of 88 atoms whose images lie 9.2 Å apart. There, at one mean-value k-point, away from Γ, VASP relaxed eleven defect structures with PBEsol, and then, with r²SCAN, the best at each charge that the defect held. A relaxation stops, often at its first step in the second functional, once it is predicted to gain under 4 meV more in the first or 8 meV in the second, and that gain is counted. One that runs out of steps may have up to 50 meV left. The size correction (after Kumagai and Oba) uses a static permittivity of 9.3 to 17.5 by axis.", "Only its likeliest places were calculated, so a lower one may have been missed. Only the nearest neighbours are listed, so longer bonds may be left out.", "The remaining notes are on the crystal's structure and ground state.", "The gap in r²SCAN is typically 20 to 30% too narrow, by our tests."], "caution": "Some of these results are doubtful; see the notes after them.", "structure": {"cell": {"a": 5.478, "c": 19.987}, "sites": [["Mg", "6c", 0, 0, 0.1959], ["B", "18h", 0.1059, 0.8941, 0.5362], ["B", "18h", 0.1078, 0.8922, 0.0676], ["B", "18h", 0.1562, 0.8438, 0.6827], ["N", "6c", 0, 0, 0.3004]], "relaxed_in": "r²SCAN", "starting_structure": "a measured one from the Crystallography Open Database"}, "values": {"host_band_gap_eV": 2.59}, "ground_state": {"method": "r²SCAN", "program": "our DFT code", "energy_above_hull_meV_per_atom": 0, "magnetic_order": "none"}, "notes_on_the_results": {"notes": ["VASP then ran DD-RSH-CAM on two of the defect's structures and on the perfect cell, with the atoms held. Those are the states that were stable in r²SCAN or might become so, and the hybrid hasn't tested any other charge. The valence-band top is the perfect cell's highest level, moved by r²SCAN's step from its k-point to the true top, and the gap of 2.6 eV is DD-RSH-CAM's by our DFT code. DD-RSH-CAM's share of exact exchange falls from 100% at short range to 14% at long range, which is the inverse of the crystal's electronic permittivity, and is half way between at 0.3 Å.", "As the Fermi level rises through the gap, the defect's charge seems to go from +1 to −1. (+1/−1) isn't settled: at a charge of 0, not every starting structure settled in the search for a distortion that traps its electron. Whatever that state's energy, the charges +1 and −1 cross 1.59 eV above the valence-band top and 0.99 eV below the conduction-band bottom, so the donor level is at least that deep. The charge of −1 may not be stable at all, since the state at a charge of 0 may lie lower.", "Counting from the valence-band top, the study from r²SCAN's energies, in HSE06's gap of 2.4 eV, has (+1/−1) unsettled at 1.45 eV.", "At a charge of +1, it has 2 B at 1.26 to 1.34 Å. At a charge of −1, it has 2 Mg at 1.73 Å and 3 B at 2.10 Å.", "Not every starting structure settled in the search for a distortion that traps an electron at a charge of +1, so a lower state at a charge of 0 may have been missed."]}, "run_times": {"this_property": ["Our DFT code, r²SCAN DFPT permittivity and Born charges with their ground state (22 atoms, 108 k-points, 108-point k-mesh for the density and further k-points of its own for the field's response): 44 s on 4 vCPUs (Intel Xeon 6975P-C).", "Our DFT code, RPA@r²SCAN dielectric matrix at one q-point with its ground state (22 atoms, 4 k-points, 722 empty bands, 150 eV screening cutoff): 20 s on 16 vCPUs (AMD EPYC).", "Our DFT code, DD-RSH-CAM single point (22 atoms, 108 k-points): 33 s on 16 vCPUs (Intel Xeon).", "Our DFT code, DD-RSH-CAM's screened stand-in single point with band energies (22 atoms, 108 k-points, bands at 3 k-points): 42 s on 16 vCPUs (AMD EPYC).", "Our DFT code, r²SCAN single point (22 atoms, 108 k-points): 7 s on 4 vCPUs (Intel Xeon 6975P-C).", "Our DFT code, HSE06 single point with band energies (22 atoms, 108 k-points, bands at 3 k-points): 1.8 min on 16 vCPUs (Intel Xeon).", "Our DFT code, r²SCAN single point with band energies (22 atoms, 128 k-points, bands at 4 k-points): 5 s on 4 vCPUs (Intel Xeon 6975P-C).", "Our DFT code, r²SCAN DFPT Γ-point phonons, permittivity and Born charges with their ground state (22 atoms, 108 k-points, 108-point k-mesh for the density and further k-points of its own for the field's response): 21 s on 16 vCPUs (AMD EPYC).", "pydefect, finite-size charge corrections, 17 runs: 2 to 5 s each on 4 vCPUs, summing to 42 s.", "Its runs, timed or not, include those on the perfect crystal, and the semilocal search for the defect's structures."]}}